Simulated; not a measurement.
{"formula": "C10H6Br4Cl2HgN2", "space_group": "P-4b2", "property": "Bader charges", "method": {"name": "r²SCAN+rVV10, with Bader's analysis of the density", "program": "our DFT code", "known_error": "In our tests on over 100 crystals, our DFT code's and VASP's mean charges of an element differed by 0.01 e in the median, and by about 0.3 e at most, in perchlorates, where our DFT code's match a calculation with all the electrons."}, "notes": ["Sites are numbered by element in the order of the structure's list, and are given only where an element's atoms differ by 0.05 e or more.", "A Bader charge is not an oxidation state: in a salt it's usually smaller, and in an alloy it also counts how the atoms share the space.", "Our own script averages the atoms' charges, and gives any maximum of the density on a bond between two like atoms of a non-metal or metalloid to those atoms.", "The values leave out spin–orbit coupling.", "The remaining notes are on the crystal's structure and ground state.", "The gap in r²SCAN+rVV10 is typically 20 to 30% too narrow, by our tests."], "values": {"mean_charges_e": {"Hg": 0.98, "C": 0.21, "N": -1.29, "H": 0.14, "Br": -0.04, "Cl": -0.6}, "charges_of_unlike_sites_e": {"C1": 0.05, "C2": 0.59, "C3": -0.09}, "mean_basin_volumes_Å3": {"Hg": 19.0, "C": 10.0, "N": 13.4, "H": 5.5, "Br": 35.0, "Cl": 29.2}}, "structure": {"cell": {"a": 13.995, "c": 3.854}, "sites": [["Hg", "2c", 0, 0.5, 0], ["C", "4g", 0.2399, 0.7399, 0], ["C", "8i", 0.0996, 0.2927, 0.1192], ["C", "8i", 0.1686, 0.2216, 0.1219], ["N", "4g", 0.3798, 0.8798, 0], ["H", "4g", 0.1852, 0.6852, 0], ["H", "8i", 0.0277, 0.281, 0.2148], ["Br", "8i", 0.099, 0.8635, 0.7072], ["Cl", "4h", 0.0947, 0.5947, 0.5]], "relaxed_in": "r²SCAN+rVV10", "starting_structure": "a measured one from the Crystallography Open Database"}, "ground_state": {"method": "r²SCAN+rVV10", "program": "our DFT code", "energy_above_hull_meV_per_atom": 278, "magnetic_order": "none"}, "run_times": {"this_property": ["Our DFT code, r²SCAN+rVV10 single point with Bader charges (50 atoms, 48 k-points): 37 s on 16 vCPUs (AMD EPYC)."]}}